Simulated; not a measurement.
{"formula": "C8H6Cl2O4", "space_group": "Pnma", "property": "point defect", "of": {"defect": "N on O's site", "site": ["O", "8d", 0.099, 0.0971, 0.1185]}, "method": {"name": "HSE06 supercell at one k-point, with the atoms held where r²SCAN+rVV10 left them after a search in PBEsol, and corrected for its size", "program": "VASP 6.6.1, with our DFT code for the band gap and the permittivities, and pydefect 0.10.1 for the correction"}, "caution": "Some of these results are doubtful; see the notes after them.", "structure": {"cell": {"a": 9.891, "b": 15.994, "c": 5.403}, "sites": [["C", "4c", 0.1103, 0.25, 0.1661], ["C", "4c", 0.2841, 0.25, 0.7395], ["C", "8d", 0.0112, 0.59, 0.7069], ["C", "8d", 0.1429, 0.1701, 0.036], ["C", "8d", 0.2312, 0.1719, 0.8436], ["H", "8d", 0.0261, 0.0997, 0.48], ["H", "8d", 0.0478, 0.5265, 0.7313], ["H", "8d", 0.0904, 0.6346, 0.7514], ["O", "4c", 0.0667, 0.25, 0.3763], ["O", "4c", 0.3648, 0.25, 0.567], ["O", "8d", 0.099, 0.0971, 0.1185], ["Cl", "8d", 0.2163, 0.5804, 0.2094]], "relaxed_in": "r²SCAN+rVV10", "starting_structure": "a measured one from the Crystallography Open Database"}, "values": {"stable_charges": null, "transition_levels": null}, "ground_state": {"method": "r²SCAN+rVV10", "program": "our DFT code", "energy_above_hull_meV_per_atom": 367, "magnetic_order": "none"}, "notes_on_the_results": {"notes": ["Charges from +1 to −1 were calculated, in a supercell of 160 atoms whose images lie 10.8 Å apart. There, at one mean-value k-point, away from Γ, VASP relaxed ten defect structures with PBEsol, and then, with r²SCAN+rVV10, the best at each charge that the defect held. A relaxation stops, often at its first step in the second functional, once it is predicted to gain under 4 meV more in the first or 8 meV in the second, and that gain is counted. One that runs out of steps may have up to 50 meV left. The size correction (after Kumagai and Oba) uses a static permittivity of 3.5 to 4.0 by axis. Of three sites it is on the one that is lowest at a charge of −1, by 1.29 and 1.50 eV in PBEsol. Its other charges were started only there, and on another site its levels may differ.", "VASP then ran HSE06 on three of the defect's structures and on the perfect cell, with the atoms held. Those are the states that were stable in r²SCAN or might become so, and the hybrid hasn't tested any other charge. The valence-band top is the perfect cell's highest level, moved by r²SCAN's step from its k-point to the true top, and the gap of 1.9 eV is HSE06's by our DFT code.", "Its levels in HSE06 aren't settled, since not every run finished soundly.", "Counting from the valence-band top, the study from r²SCAN+rVV10's energies, in the same gap, has (0/−1) at 1.83 eV.", "These further numbers aren't settled. By HSE06's own states, at 0 and −1, the charge is 0 throughout the gap.", "The remaining notes are on the crystal's structure and ground state.", "Its volume ends 6% smaller than in the measured structure from which it began. The calculation leaves out thermal and zero-point expansion.", "In our tests on crystals of molecules, so narrow a gap in r²SCAN+rVV10 was typically 25 to 40% narrower than HSE06's, which may itself be too narrow."], "on_the_method": {"known_error": "Only two deep acceptors' levels were checked, which were 0.06 and 0.13 eV deeper than measured."}}, "run_times": {"this_property": ["Our DFT code, r²SCAN single point, 2 runs (80 atoms): 6 s (12 k-points) and 40 s (48 k-points) on 16 vCPUs.", "Our DFT code, r²SCAN single point with band energies, 4 runs (80 atoms): from 13 s (30 k-points, bands at 4 k-points) to 50 s (12 k-points, bands at 39 k-points) on 16 vCPUs, summing to 92 s.", "Our DFT code, HSE06 single point with band energies (80 atoms, 8 k-points, bands at 1 k-point): 2.1 min on 32 vCPUs (Intel Xeon).", "Our DFT code, r²SCAN DFPT Γ-point phonons, permittivity and Born charges with their ground state (80 atoms, 24 k-points, further k-points of its own for the field's response): 24 min on 16 vCPUs (Intel Xeon).", "pydefect, finite-size charge corrections, 11 runs: 2 to 3 s each on 4 vCPUs, summing to 26 s.", "Its runs, timed or not, include those on the perfect crystal, and the semilocal search for the defect's structures."]}}